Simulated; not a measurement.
{"formula": "TaNbB", "space_group": "Cmcm", "property": "surface energy and work function", "of": {"face": "(1 1 0)", "termination": "Nb, with Ta at 0.71 Å beneath it as cut"}, "method": {"name": "r²SCAN on a slab", "program": "dft", "known_error": "In our r²SCAN tests, work functions were 0.2 eV too low on average and up to 0.7 (37 faces of 16 crystals), and five elements' mean surface energies within 21% of measurement; compounds' are untested."}, "notes": ["The surface stress is rough: in our test on one face of a metal, it went from 0.8 to 1.9 N/m with the mesh and the thickness.", "The cut breaks 23.6 Nb–B (2.43 to 2.44 Å), 15.7 Nb–Nb (3.03 to 3.30 Å), 15.7 Ta–Nb (2.91 Å) and 15.7 Ta–Ta (2.82 to 3.30 Å) bonds per nm², for the two new faces together.", "The slab is bare and stoichiometric. A learned potential (PET-OMat) chose its cut and starting positions, from which r²SCAN relaxed it. A reconstruction may have been missed, and no other thickness was tried.", "The values leave out spin–orbit coupling."], "structure": {"cell": {"a": 3.302, "b": 15.577, "c": 3.191}, "sites": [["Ta", "4c", 0, 0.1972, 0.25], ["Nb", "4c", 0, 0.4173, 0.25], ["B", "4c", 0, 0.0325, 0.25]], "relaxed_in": "r²SCAN", "starting_structure": "a calculated one from the Open Quantum Materials Database", "slab": {"atoms": 30, "thickness_A": 16.1, "surface_cell": {"a": 3.19, "b": 7.96, "gamma": 90.0}}}, "values": {"surface_energy_J_per_m2": 3.79, "work_function_eV": 3.42, "tensile_surface_stress_averaged_over_directions_N_per_m": 1.9, "outer_atoms_move_out_from_slab_middle_A": {"Nb": -0.21}}, "ground_state": {"method": "r²SCAN", "program": "dft", "energy_above_hull_meV_per_atom": 34, "magnetic_order": "none"}, "run_times": {"this_property": ["The learned potential PET-OMat, first guess at the structure, which DFT may not use (6 atoms): 7 s on 4 vCPUs (Intel Xeon).", "The learned potential PET-OMat, screening and relaxations of candidate slabs, 4 runs (at most 112 atoms): from 26 s (1 face) to 2.2 min (14 faces) on 16 vCPUs, summing to 3.8 min.", "r²SCAN relaxation in a fixed cell, 3 runs (cell with vacuum): from 17 s (12 atoms, 132 k-points, 5 steps) to 82 s (30 atoms, 60 k-points, 6 steps) on 16 vCPUs (Intel Xeon), summing to 3.0 min.", "r²SCAN single point, 6 runs: from 15 s (6 atoms, 2,499 k-points) to 84 s (30 atoms, 119 k-points, cell with vacuum) on 16 vCPUs (Intel Xeon), summing to 3.9 min.", "Together these used 2.8 vCPU-hours.", "These runs were for 3 cuts of its faces together."]}}